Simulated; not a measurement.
{"formula": "La5NiGe3", "space_group": "P6_3/mcm", "property": "orbital make-up of the electronic states", "method": {"name": "r²SCAN, with Löwdin's projections of the states", "program": "our DFT code", "known_error": "In our tests on 61 crystals, our DFT code and VASP agreed within 0.05 eV on a centre and 1 point on a share nine times in ten, but another choice of orbitals often changes a share by 10 to 60% of itself, and typically moves a centre by 0.1 eV, or by 0.3 for an early metal's d and 0.7 for a metal's p."}, "notes": ["Our DFT code projects the states on free atoms' orbitals, made orthogonal by Löwdin's method, and our own script averages over energy, so counts and shares are approximate.", "A shell's centre is the mean energy of the middle 80% of its filled states, over all its element's atoms, and its marks are the means around their 10% and 90% points. Its count includes its share of the bonds, so a formally empty shell has one too.", "Energies are from the Fermi level, and states are counted down to −12 eV, or −17 for La 5d, Ge 4s and Ge 4p. A shell may have gaps between its marks, so its centre is a mean and needn't be a level. Weight in a distant band can pull a mark far out, and the centre too.", "Densities of states are of both spins, and are converged to about 5%, except beside narrow peaks and in dips. Those at the Fermi level are averaged over about 0.1 eV, so beside a steep edge they take in its tail.", "The rest of the states lies in shells that aren't named, such as most elements' outer s, or in no orbital, as between the atoms. Most metals' empty p shells aren't projected on, so their neighbours' counts and shares take in part of that weight.", "The d shell of La is wide enough to take in part of the neighbours' states, so its weight in the filled states and at the Fermi level can be too high.", "The f shell of La is empty in the free atom, so its count is mixed in from other states, and its weight in the filled states and at the Fermi level depends much on the projection."], "values": {"filled_shells": {"La 5d": {"electrons_per_atom": 2.0, "centre_eV": -1.93, "lower_mark_eV": -5.5, "upper_mark_eV": -0.5}, "La 4f": {"electrons_per_atom": 0.2, "centre_eV": -1.4, "lower_mark_eV": -3.3, "upper_mark_eV": -0.4}, "Ni 3d": {"electrons_per_atom": 8.9, "centre_eV": -2.11, "lower_mark_eV": -2.6, "upper_mark_eV": -1.4}, "Ge 4s": {"electrons_per_atom": 1.4, "centre_eV": -7.82, "lower_mark_eV": -8.2, "upper_mark_eV": -6.9}, "Ge 4p": {"electrons_per_atom": 3.0, "centre_eV": -1.62, "lower_mark_eV": -2.7, "upper_mark_eV": -0.7}}, "states_at_the_fermi_level_per_eV_per_atom": 0.77, "mean_states_per_eV_per_atom_in_ranges_from_the_fermi_level": {"−1.5 to 0 eV": 0.76, "−0.3 to 0 eV": 0.39, "0 to 0.3 eV": 0.96, "0 to 1.5 eV": 1.09}, "shares_at_the_fermi_level_percent": {"La 5d": 72, "Ge 4p": 11, "La 4f": 6, "Ni 3d": 3, "Ge 4s": 1, "the rest": 7}, "states_at_the_fermi_level_per_eV_per_atom_of_its_element": {"La 5d": 1.0, "La 4f": 0.088, "Ni 3d": 0.2, "Ge 4s": 0.019, "Ge 4p": 0.25}}, "structure": {"cell": {"a": 9.022, "c": 7.199}, "sites": [["La", "4d", "1/3", "2/3", 0], ["La", "6g", 0.2463, 0, 0.25], ["Ni", "2b", 0, 0, 0], ["Ge", "6g", 0.597, 0, 0.25]], "relaxed_in": "r²SCAN", "starting_structure": "a calculated one from the Alexandria database"}, "ground_state": {"method": "r²SCAN", "program": "our DFT code", "energy_above_hull_meV_per_atom": 105, "magnetic_order": "none"}, "notes_on_the_results": {"notes": ["Within 1.5 eV of the Fermi level the density of states, per eV and atom and averaged over about 0.1 eV, is highest (1.46) at the upper end of that range. Within 1.5 eV of the Fermi level it is lowest (0.095) at −0.30 eV."]}, "run_times": {"this_property": ["Our DFT code, r²SCAN single point with density of states (18 atoms, 5×5×5 k-mesh, 9×9×9 k-mesh for the density of states): 47 s on 16 vCPUs (AMD EPYC)."]}}